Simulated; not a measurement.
{"compound": "Zn(tmeda)ICl", "formula": "C6H16ClIN2Zn", "g_per_mol": 343.9, "ligands_with_charges_guessed_from_their_bond_lengths": {"tmeda": "CN(C)CCN(C)C, bound by 2 N", "I": "[I-], bound by 1 I", "Cl": "[Cl-], bound by 1 Cl"}, "crystal": "The start is a measured structure (at 100 K, Kurogi et al., 2021, doi:10.1039/D0SC06366E; COD 1560120). As it's used here, it's in C2/c and is made of molecules, with 4 C6H16ClIN2Zn in a primitive cell.", "method": "Plane-wave PAW DFT in VASP 6.6.1, at 520 eV, without spin–orbit coupling. rev-vdW-DF2 relaxed the crystal, with its cell and in its starting symmetry unless a mode at Γ proved clearly unstable, and the free molecule. r²SCAN-D4, r²SCAN+rVV10 and, in all but the dearest crystals, PBE0-D4 are single points on those structures. The compound is taken to stay this crystal and to evaporate whole: melting, other crystal forms, the loss of a ligand and decomposition weren't calculated, so a value doesn't show that it can be sublimed. Each molecule is in a cube that keeps it over 9 Å from its images, with a dipole correction. The crystal's k-mesh is 2×2×1 for its energies, in a primitive cell of 7.2×12.1×15.0 Å, and repeats over at least 10.5 Å for its relaxation. PBE0's exact exchange is cut off at 7 Å in both phases. No larger or smaller molecule was tried in the vapour. Its vibrations weren't calculated, so it has no vapour pressure, and the crystal's stability is untested.", "known_errors": ["In a check against measurements, rev-vdW-DF2 met our marks for enthalpies and temperatures, but missed our mark for changes between like compounds. They're mostly halides, carbonyls, cyclopentadienyls and β-diketonates, with no amide or alkoxide. Some vibrations, single points and gases' shapes were redone after its first scores.", "On 69 measured crystals the enthalpy's mean error was 13% in rev-vdW-DF2, 13% in r²SCAN-D4, 19% in r²SCAN+rVV10 and 11% in PBE0-D4, with biases of +8%, +3%, +17% and +3%. Part of that is the measurements', as two of one compound differ by 13% on average, in the 39 that have several. In rev-vdW-DF2 the change between 92 like pairs was off by 14 kJ/mol (81% of its mean size), with the right sign in 40 of the 53 changes of 10 kJ/mol or more.", "On 29, the kelvins at which a measured pressure is reached were off by 8%, 12%, 8% and 12%, in that order of methods, and the pressures by a mean 1.0, 1.6, 1.0 and 1.7 powers of ten. For the 16 metal-organics, hypothetical packings included, log10 of the calculated pressure over the measured one averaged +1.2, +1.9, +0.1 and +2.4, and 9 M(acac)3's entropies of sublimation were 12 to 20% too high, which r²SCAN+rVV10's high enthalpies offset.", "Hypothetical packings were off by 24% in 25 enthalpies and 15% in 6 temperatures, in rev-vdW-DF2. The worst temperature, ZrBr4's, was off by -44%.", "A second DFT program, our DFT code, repeated 44 early crystals' static energies on the same structures. It differed by a mean 1.5% in r²SCAN+rVV10, but was always lower in rev-vdW-DF2: by 4 to 7% for compounds with carbon, and by up to 18% for halides.", "In small crystals, 680 eV (six tested) or finer grids (five) moved the static energies by 0.6% at most. Another 3 Å on the least vacuum and the mesh's least repeat (eleven) moved them by up to 0.3%, or 2% in SbI3. A larger cell for the vibrations moved six crystals' entropies by up to 1.6%, and their lowest optical modes by up to 7%, but in 39 whose first cell had forces of over 0.04 eV/Å it moved the entropy by up to 6%, and in 17 of those a low mode by 10 to 58%. ", "For a random 30 early molecules of over 35 atoms, a longer search of the gas's shapes, from another seed, gained at most 0.6 kJ/mol (0.3% of the static energy). "], "spin": {"net_unpaired_electrons": "0", "about": "No other spin of the crystal's own molecule was calculated."}, "sublimation": [{"change": "Zn(tmeda)ICl, crystal → Zn(tmeda)ICl, gas", "static_energy_kJ_per_mol": {"rev-vdW-DF2": 132.1, "r²SCAN-D4": 122.8, "r²SCAN+rVV10": 134.8, "PBE0-D4": 125.1, "range": "12.0 kJ/mol, 9% of their mean size"}, "enthalpy_at_298_K_kJ_per_mol_guessed_as_2RT_less": {"rev-vdW-DF2": 127.2, "r²SCAN-D4": 117.8, "r²SCAN+rVV10": 129.9, "PBE0-D4": 120.1, "range": "12.1 kJ/mol, 10% of their mean size"}}], "parts_of_the_first_static_energy_kJ_per_mol": {"parting_the_rigid_molecules_in_rev-vdW-DF2": 141.1, "their_relaxing_in_the_gas_in_rev-vdW-DF2": -9.0, "the_D4_term_of_r²SCAN-D4": 49.2, "the_D4_term_of_PBE0-D4": 83.8}, "in_rev-vdW-DF2": {"mean_bonds_Å": {"measured": {"Zn–Cl": 2.237, "Zn–I": 2.538, "Zn–N": 2.096}, "relaxed_crystal": {"Zn–Cl": 2.24, "Zn–I": 2.558, "Zn–N": 2.116}, "gas": {"Zn–Cl": 2.2, "Zn–I": 2.517, "Zn–N": 2.192}}, "crystal": {"density_g_per_cm3": 1.962, "short_contacts_between_molecules_Å": {"Cl···H": 2.63, "H···H": 2.15, "C···H": 2.74}, "space_group": "C2/c", "hall_symbol": "-C 2yc", "cell_Å_and_degrees": [23.017, 7.229, 15.004, 90.0, 111.127, 90.0], "fractional_sites": "I 0.9374 0.6805 0.3379; Zn 0.8618 0.7713 0.4203; Cl 0.7798 0.5869 0.4000; N 0.8347 0.0522 0.4065; N 0.9050 0.8193 0.5690; C 0.7666 0.0667 0.3851; C 0.8505 0.1502 0.3314; C 0.9730 0.8404 0.5966; C 0.8924 0.6710 0.6276; C 0.8706 0.1325 0.5023; C 0.8755 0.9958 0.5819; H 0.7528 0.2138 0.3809; H 0.7544 0.9970 0.4411; H 0.7416 0.9994 0.3161; H 0.8221 0.0937 0.2613; H 0.9000 0.1284 0.3436; H 0.8411 0.2998 0.3328; H 0.9838 0.9504 0.5545; H 0.9931 0.7094 0.5841; H 0.9943 0.8787 0.6730; H 0.8419 0.6528 0.6072; H 0.9133 0.5409 0.6155; H 0.9131 0.7054 0.7044; H 0.8481 0.2618 0.5127; H 0.9173 0.1701 0.5035; H 0.9023 0.0586 0.6521; H 0.8288 0.9614 0.5818"}, "gas": {"Zn(tmeda)ICl": {"search": "The learned potential OrbMol-v2 relaxed 16 shaken starts, with any groups turned, and no other isomer tried. DFT relaxed the shape that it has in the crystal's start, and the potential's lowest. They ended within 0.3 kJ/mol.", "ligand_atoms_at_bonding_distance": "Zn has 1 Cl and 1 I and 2 N", "dipole_D": 8.49, "structure_Å": "I -1.362 0.426 -1.511; Zn 0.082 0.273 0.545; Cl 0.053 1.468 2.392; N 2.195 0.067 -0.009; N 0.251 -1.808 1.204; C 3.046 0.812 0.942; C 2.464 0.537 -1.382; C -0.348 -2.753 0.241; C -0.377 -1.989 2.528; C 2.434 -1.392 0.094; C 1.718 -1.992 1.298; H 4.116 0.654 0.704; H 2.842 0.495 1.972; H 2.807 1.881 0.878; H 2.272 1.617 -1.437; H 1.787 0.034 -2.084; H 3.516 0.342 -1.665; H 0.079 -2.611 -0.759; H -1.424 -2.555 0.166; H -0.184 -3.797 0.572; H 0.016 -1.238 3.225; H -1.461 -1.838 2.434; H -0.188 -3.008 2.916; H 3.520 -1.603 0.159; H 2.068 -1.855 -0.835; H 1.969 -3.068 1.385; H 2.053 -1.499 2.223"}}}, "run_times": ["r²SCAN single point on a molecule, to choose its spin, in VASP (27 atoms): 33 s on 16 vCPUs (Intel Xeon).", "rev-vdW-DF2 relaxation of a crystal and its cell in VASP (108 atoms): 307 s on 16 vCPUs (AMD EPYC).", "single points on a crystal, up to r²SCAN+rVV10, in VASP (108 atoms): 776 s on 16 vCPUs (AMD EPYC).", "single points on a crystal, up to PBE0, in VASP (108 atoms): 10,487 s on 16 vCPUs (AMD EPYC).", "rev-vdW-DF2 single point on a molecule in its crystal's shape, in VASP (27 atoms): 68 s on 16 vCPUs (Intel Xeon).", "a search of a molecule's shapes, with the learned potential OrbMol-v2 (27 atoms): 46 s on 8 vCPUs (AMD EPYC).", "rev-vdW-DF2 relaxation of a molecule in VASP, 2 runs (27 atoms): 207 to 213 s each on 16 vCPUs (AMD EPYC).", "single points on a molecule, up to r²SCAN+rVV10, in VASP (27 atoms): 260 s on 16 vCPUs (AMD EPYC).", "single points on a molecule, up to PBE0, in VASP (27 atoms): 149 s on 16 vCPUs (AMD EPYC)."]}